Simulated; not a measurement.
{"formula": "CdSnSbP", "space_group": "I2_12_12_1", "property": "effective masses", "method": {"name": "r²SCAN+rVV10 without spin–orbit coupling or phonons, as the bare bands' conductivity masses, averaged over each edge's carriers at 300 K", "program": "The DFT code and BoltzTraP2 26.3.1", "known_error": "Our tests don't cover masses that fail their checks, or that are from a gap under 0.1 eV."}, "notes": ["Carrier masses, by BoltzTraP2 on the DFT code's bands in r²SCAN+rVV10 without spin–orbit coupling, whose gap is 0.08 eV. They are averaged over the carriers in all of a band edge's valleys at 300 K, with one relaxation time. The figures in these notes are only a guide, and aren't given as values."], "caution": "Some of these results are doubtful; see the notes after them.", "values": {"electron_mass_mₑ": null, "hole_mass_mₑ": null}, "structure": {"cell": {"a": 6.127, "b": 6.264, "c": 12.297}, "sites": [["Cd", "4c", 0, 0.25, 0.1033], ["Sn", "4c", 0, 0.25, 0.6175], ["Sb", "4a", 0.2352, 0, 0.25], ["P", "4b", 0.25, 0.5161, 0]], "relaxed_in": "r²SCAN+rVV10", "starting_structure": "a calculated one from the Open Quantum Materials Database"}, "ground_state": {"method": "r²SCAN+rVV10", "program": "dft", "energy_above_hull_meV_per_atom": 44, "magnetic_order": "none"}, "notes_on_the_results": {"notes": ["Electrons, whose edge lies at Γ: 0.023 mₑ along a, 0.031 along c and 0.032 along b, with a harmonic mean of 0.028. Their density-of-states mass, with all bands and valleys, is 0.022 mₑ. At the edge's own wavevector, the next band lies 1.52 eV higher. Among the states within 0.1 eV of the edge, that vertical distance falls to about 1.42 eV.", "Holes, whose edge lies at Γ: 0.29 mₑ along a, 0.30 along b and 0.39 along c, with a harmonic mean of 0.32. Their density-of-states mass, with all bands and valleys, is 0.50 mₑ. At the edge's own wavevector, the next band lies 0.05 eV lower. Among the states within 0.1 eV of the edge, that vertical distance falls to zero.", "With a gap under 0.1 eV the masses are unsure, since a slight error in the levels could close it, or change a light mass greatly.", "The remaining notes are on the crystal's structure and ground state.", "In r²SCAN+rVV10, a gap as narrow as this crystal's is often half the real one, or less."]}, "run_times": {"this_property": ["r²SCAN+rVV10 single point with band energies, 6 runs (8 atoms, 200 k-points): from 9 s (bands at 48 k-points) to 24 s (bands at 320 k-points) on 16 vCPUs (AMD EPYC), summing to 1.9 min.", "BoltzTraP2, band interpolation and Boltzmann transport (8 atoms, 4 bands, 710 irreducible k-points): 30 s on 4 vCPUs (AMD EPYC).", "Together these used 32 vCPU-minutes."]}}